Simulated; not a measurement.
{"formula": "HoMn4Al8", "space_group": "I4/mmm", "property": "electric field gradients and quadrupole couplings", "method": {"name": "r²SCAN", "program": "our DFT code", "known_error": "In our tests on 74 crystals, none a known magnet or with a U, 83 quadrupole couplings lay typically 10% from the measured ones, but small ones can be far off, and in four salts with nearly degenerate d orbitals Fe's Mössbauer splittings were mostly 1.6 to 3 times too large."}, "notes": ["The gradients are for atoms at rest. Vzz is the tensor's principal value of largest size. A coupling is the size of eQVzz/h, for the isotope's tabulated quadrupole moment Q (Stone, IAEA, INDC(NDS)-0833, 2021). A site's number counts its element's sites in the structure's order.", "The gradients are those of the magnetic state, whose order, uneven filling of the orbitals or slight distortion can give a site a gradient or an asymmetry that the structure's symmetry forbids. Where it makes a site's atoms differ, the largest is given. An NQR line leaves out the hyperfine field of that order, which would split it.", "In our tests on five metals of lanthanides with 4f in the core, each relaxed in both codes, our DFT code's and VASP's gradients at atoms other than the lanthanide and Pt differed by up to a quarter, and small ones and their asymmetries by more.", "Any hyperfine field from the 4f moments of Ho is left out.", "The remaining notes are on the crystal's structure and ground state.", "Ho is calculated as trivalent, with its 4f electrons held in the core, so their moment and levels are left out. Its PAW file is pslibrary's, regenerated with an added f projector that was set by agreement with VASP.", "A non-collinear magnetic order, of which none was calculated, may be lower.", "r²SCAN can give a metal moments that are too large, or that the real one lacks, and can choose the wrong order."], "caution": "Some of these results are doubtful; see the notes after them.", "structure": {"cell": {"a": 8.874, "c": 5.08}, "sites": [["Ho", "2a", 0, 0, 0], ["Mn", "8f", 0.25, 0.25, 0.25], ["Al", "8i", 0.3417, 0, 0], ["Al", "8j", 0.2793, 0.5, 0]], "relaxed_in": "r²SCAN", "starting_structure": "a calculated one from the Materials Project"}, "values": {"sites": {"Ho": {"Vzz_1e21_V_per_m2": null}, "Mn": {"Vzz_1e21_V_per_m2": -3.11, "asymmetry": 0.42, "isotope": "55Mn", "quadrupole_coupling_size_MHz": 24.8, "highest_NQR_line_MHz": 7.21}, "Al1": {"Vzz_1e21_V_per_m2": -2.24, "asymmetry": 0.22, "Vzz_axis": "at right angles to c", "isotope": "27Al", "quadrupole_coupling_size_MHz": 7.94, "highest_NQR_line_MHz": 2.36}, "Al2": {"Vzz_1e21_V_per_m2": 3.1, "asymmetry": 0.82, "Vzz_axis": "at right angles to c", "isotope": "27Al", "quadrupole_coupling_size_MHz": 11.0, "highest_NQR_line_MHz": 2.99}}}, "ground_state": {"method": "r²SCAN", "program": "our DFT code", "energy_above_hull_meV_per_atom": 0, "magnetic_order_without_4f_moments": "antiferromagnetic"}, "notes_on_the_results": {"notes": ["In 10²¹ V/m², Vzz comes out as +4.2 (asymmetry 0.00) at Ho. That isn't given as a value, since the 4f electrons are frozen as a round shell, which leaves out their own gradient.", "By Löwdin's projections, Al1's p orbital along the axis of Vzz holds 0.87 electrons, and the two across it 0.71 each on average; Al2's p orbital along the axis of Vzz holds 0.68 electrons, and the two across it 0.86 each on average. These counts move charge from anions to cations, so they compare only between sites with like neighbours, and to about 0.03 electron. In our tests an imbalance of under 0.2 electron followed the gradient poorly.", "At Mn, a coarser mesh of k-points may change the gradient by up to a quarter, or by 0.04 × 10²¹ V/m² where it is small.", "Where the asymmetry is near 1, Vzz's sign and axis say little.", "The remaining notes are on the crystal's structure and ground state.", "Against the structure on which the magnetic orders were first compared, the lowest one's relaxation strains the crystal by up to 2.3% and shifts atoms by up to 0.04 Å."]}, "run_times": {"this_property": ["Our DFT code, r²SCAN single point with electric field gradients, 2 runs (26 atoms, spin-polarised): 19 s (128 k-points) and 23 s (250 k-points) on 16 vCPUs (AMD EPYC).", "Our DFT code, r²SCAN single point (26 atoms, 250 k-points, spin-polarised): 30 s on 16 vCPUs (AMD EPYC).", "Together these used 19 vCPU-minutes."]}}